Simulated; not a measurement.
{"formula": "Ba2TbInSe5", "space_group": "Cmc2_1", "property": "relaxed structure and formation energy", "method": {"name": "r²SCAN+rVV10", "program": "our DFT code", "known_error": "On compounds with a large volume per atom in our tests, it missed measured formation enthalpies by 0.06 eV per atom and volumes by 1.7% on average. Its competing phases and elements may have used any of our builds. Put on one zero, their energies agreed within 0.13 meV per atom in nine of ten, but about one magnetic run in fifty ended in another state."}, "notes": ["A learned potential took the relaxation's first steps, and DFT finished it. No distortion of lower symmetry was looked for, except any that an order of spins or orbitals brings, so the crystal may be unstable against one.", "The hull is built from a list of measured and predicted phases of these elements, in the same method. Most of those were relaxed by a learned potential and then loosely by DFT, which in a few left the potential's cell as it was.", "A label such as Ba1 counts that element's sites, in the structure's order.", "The formation energy is relative to bcc Ba, hcp Tb (taken without spin, though weak 5d moments would lower that metal by about 20 meV per atom in r²SCAN with 4f frozen), fcc In and trigonal Se.", "Our list of phases has no other structure of this formula, so none was compared.", "Tb is calculated as trivalent, with its 4f electrons held in the core, so their moment and levels are left out. Its PAW file is pslibrary's, regenerated with an added f projector that was set by agreement with VASP.", "Holding 4f in the core leaves false steps in formation energy from one lanthanide to the next. The energy above the hull mostly cancels these steps. A frozen 4f shell overstates the lanthanides' contraction. In our r²SCAN tests against measured cells, insulators' volumes were typically 2% too large with Pr or Nd and 1 to 2% too small with Dy to Tm, against 0.5% too large with Y, La or Lu.", "The gap in r²SCAN+rVV10 is typically 20 to 30% too narrow, by our tests."], "structure": {"cell": {"a": 4.272, "b": 18.821, "c": 13.315}, "sites": [["Ba", "4a", 0, 0.1171, 0], ["Ba", "4a", 0, 0.1323, 0.3682], ["Tb", "4a", 0, 0.2109, 0.6644], ["In", "4a", 0, 0.4481, 0.2446], ["Se", "4a", 0, 0.0497, 0.6312], ["Se", "4a", 0, 0.291, 0.0239], ["Se", "4a", 0, 0.313, 0.3135], ["Se", "4a", 0, 0.357, 0.6815], ["Se", "4a", 0, 0.4949, 0.9162]], "relaxed_in": "r²SCAN+rVV10", "before_relaxation": {"source": "a calculated one from the Open Quantum Materials Database", "space_group": "Cmc2_1", "cell": {"a": 4.311, "b": 19.061, "c": 13.461}, "sites": [["Ba", "4a", 0, 0.1176, 0], ["Ba", "4a", 0, 0.1323, 0.3672], ["Tb", "4a", 0, 0.211, 0.6635], ["In", "4a", 0, 0.4475, 0.2442], ["Se", "4a", 0, 0.0504, 0.6301], ["Se", "4a", 0, 0.291, 0.0236], ["Se", "4a", 0, 0.3129, 0.3118], ["Se", "4a", 0, 0.3563, 0.6806], ["Se", "4a", 0, 0.4951, 0.9155]]}}, "values": {"formation_energy_eV_per_atom": -1.939, "energy_above_hull_meV_per_atom": 0, "band_gap_eV": 1.57, "gap_is_direct": true, "least_direct_gap_eV": 1.57, "density_g_per_cm3": 5.85, "volume_Å3_per_atom": 29.74, "magnetic_order_without_4f_moments": "none", "dimensions_of_bonding": 3, "is_polar": true, "nearest_neighbours_Å": {"In–Se": 2.52, "Tb–Se": 2.76, "Ba–Se": 3.26}, "neighbours": {"Ba1 and Ba2": "8 Se at 3.26 to 3.83 Å", "Tb": "6 Se at 2.76 to 3.07 Å [TbSe₆ octahedron, uneven bonds, angles 84 to 98°]", "In": "4 Se (1 at 2.52, 2 at 2.62 and 1 at 2.70 Å) [InSe₄, with angles of 95, 102, 109 and 121°]", "Se1": "2 In at 2.62 Å (109° apart), 1 Tb at 3.07 Å and 2 Ba at 3.59 and 3.83 Å", "Se2": "2 Tb at 2.84 Å (98° apart) and 3 Ba (1 at 3.29 and 2 at 3.31 Å)", "Se3": "1 In at 2.70 Å, 2 Tb at 2.95 Å and 3 Ba (1 at 3.48 and 2 at 3.53 Å)", "Se4": "1 Tb at 2.76 Å and 4 Ba (2 at 3.26 and 2 at 3.28 Å)", "Se5": "1 In at 2.52 Å and 4 Ba (2 at 3.27 and 2 at 3.33 Å)"}, "shortest_distances_of_other_pairs_Å": {"Tb–In": 3.83}, "lowest_mixture_of_other_formulas": [{"formula": "Ba2In2Se5", "space_group": "Pbca", "share_of_atoms": 0.5, "formation_energy_eV_per_atom": -1.519, "structure_is_from": "the Materials Project"}, {"formula": "BaTb2Se4", "space_group": "Pnma", "share_of_atoms": 0.389, "formation_energy_eV_per_atom": -2.324, "structure_is_by_analogy": true}, {"formula": "BaSe", "space_group": "Fm-3m", "share_of_atoms": 0.111, "formation_energy_eV_per_atom": -2.395, "structure_is_from": "the Materials Project"}], "energy_above_that_mixture_meV_per_atom": -10}, "notes_on_the_results": {"notes": ["Through its 8 Se, Ba1 shares faces with 3 Ba, edges with 3 Ba, 3 Tb and 2 In, and corners with 4 Ba, 3 Tb and 2 In. Through its 8 Se, Ba2 shares faces with 3 Ba and 1 Tb, edges with 3 Ba and 2 Tb, and corners with 4 Ba, 2 Tb and 5 In. Through its 6 Se, Tb shares a face with 1 Ba, edges with 5 Ba, 2 Tb and 2 In, and corners with 5 Ba. Through its 4 Se, In shares edges with 2 Ba and 2 Tb, and corners with 7 Ba and 2 In (In–Se–In 109°).", "No moments survive from a start with parallel spins.", "The band gap is direct, at Γ."]}, "run_times": {"relaxation_and_ground_state": ["The learned potential PET-OMat, first guess at the structure, which DFT may not use (18 atoms): 15 s on 4 vCPUs (AMD EPYC).", "Our DFT code, r²SCAN+rVV10 single point (18 atoms, 20 k-points, spin-polarised): 55 s on 4 vCPUs (AMD EPYC).", "Our DFT code, r²SCAN+rVV10 single point (18 atoms, 80 k-points): 24 s on 16 vCPUs (AMD EPYC).", "Our DFT code, r²SCAN+rVV10 relaxation (18 atoms, 20 k-points, 6 steps): 25 s on 16 vCPUs (AMD EPYC).", "Our DFT code, r²SCAN+rVV10 single point with band energies (18 atoms, 20 k-points, bands at 48 k-points): 32 s on 16 vCPUs (AMD EPYC).", "Our DFT code, r²SCAN+rVV10 single point with band energies (18 atoms, 20 k-points, bands at 4 k-points): 32 s on 4 vCPUs (AMD EPYC).", "Together these used 28 vCPU-minutes."]}}